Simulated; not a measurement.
{"series": "recombinative desorption, as the cover of the other sites changes (reaction: H* + H* → H₂(g); crystal: Si; face: (001)-2×1; strain: strained by −3.0% in its plane; at the two atoms of one dimer (Si–H and Si–H))", "what_changes": "the cover of the other sites", "about": "These values are gathered from the members' own records, and the series may have further members that aren't given here. A pair of members is compared in the methods that have both. The methods disagree on it if two put it in opposite orders, each by more than any stated margin, and it's otherwise too close to tell if one is within that margin. Signs are counted likewise. A percentage is null where the mean size is within the margin. Agreement between methods doesn't show that they're right.", "quantities": [{"quantity": "the barrier from the lowest earlier minimum on the surface to the saddle, in eV", "methods_and_checks": [{"for": ["H"], "about": "Plane-wave PAW DFT on slabs in the DFT code, with no zero-point terms. A learned potential proposed the structures, r²SCAN+rVV10 converged them, and any other method is a single point on those. This sort of step missed our check against measurements. Against 6 measured barriers to the desorption of H₂ from Si, Ge and diamond, and of HCl and HBr from Ge, with zero-point terms added and the lowest of our mechanisms for each, r²SCAN+rVV10 was off by 0.33 eV on average (15% of their mean size), and too high in 4. On the same structures the error was 0.34 eV (15%) in HSE06-D3(BJ), 0.43 eV (19%) in rev-vdW-DF2, 0.49 eV (21%) in RPBE. Of 8 differences over 0.3 eV between those cases, r²SCAN+rVV10 had the right sign in 8, and was off by 0.63 eV (39%) on average. Most of the references rest on desorption peaks with an assumed prefactor, and are uncertain by about 15%. The largest misses, on diamond, are each for one mechanism. RPBE has no dispersion term, so can put a state that dispersion binds, as it does a large adsorbed molecule, far too high. The methods' agreement is therefore also counted without it. A value “on a cluster” is a hybrid's on the slab, corrected to the named method on a cluster that is cut from it, and so isn't independent of that hybrid's."}, {"for": ["none"], "about": "Plane-wave PAW DFT on slabs in the DFT code, with no zero-point terms. A learned potential proposed the structures, r²SCAN+rVV10 converged them, and any other method is a single point on those. This sort of step missed our check against measurements. Against 6 measured barriers to the desorption of H₂ from Si, Ge and diamond, and of HCl and HBr from Ge, with zero-point terms added and the lowest of our mechanisms for each, r²SCAN+rVV10 was off by 0.33 eV on average (15% of their mean size), and too high in 4. On the same structures the error was 0.34 eV (15%) in HSE06-D3(BJ), 0.43 eV (19%) in rev-vdW-DF2, 0.49 eV (21%) in RPBE. Of 8 differences over 0.3 eV between those cases, r²SCAN+rVV10 had the right sign in 8, and was off by 0.63 eV (39%) on average. Most of the references rest on desorption peaks with an assumed prefactor, and are uncertain by about 15%. The largest misses, on diamond, are each for one mechanism. RPBE has no dispersion term, so can put a state that dispersion binds, as it does a large adsorbed molecule, far too high. The methods' agreement is therefore also counted without it."}], "members": [{"member": "H", "r²SCAN+rVV10": 2.68, "CCSD(T) on a cluster": 2.94, "HSE06-D3(BJ)": 2.65, "rev-vdW-DF2": 2.52, "RPBE": 2.53, "ωB97M-V": 2.92}, {"member": "none", "r²SCAN+rVV10": 2.45, "HSE06-D3(BJ)": 2.41, "rev-vdW-DF2": 2.29, "RPBE": 2.29}], "agreement": {"margin": 0.03, "all methods but CCSD(T) on a cluster and RPBE": {"on_each_member's_sign": {"agree": 2, "disagree": 0}, "on_each_pair's_order": {"agree": 1, "disagree": 0}}, "all methods": {"on_each_member's_sign": {"agree": 2, "disagree": 0}, "on_each_pair's_order": {"agree": 1, "disagree": 0}}, "HSE06-D3(BJ) against r²SCAN+rVV10": {"on_each_member's_sign": {"agree": 2, "disagree": 0}, "on_each_pair's_order": {"agree": 1, "disagree": 0}, "mean_difference": -0.035, "mean_absolute_difference_as_percent_of_the_mean_size": 1.4, "mean_absolute_difference_in_changes_between_members_as_percent_of_their_mean_size": 4.3}, "rev-vdW-DF2 against r²SCAN+rVV10": {"on_each_member's_sign": {"agree": 2, "disagree": 0}, "on_each_pair's_order": {"agree": 1, "disagree": 0}, "mean_difference": -0.16, "mean_absolute_difference_as_percent_of_the_mean_size": 6.2, "mean_absolute_difference_in_changes_between_members_as_percent_of_their_mean_size": 0.0}, "RPBE against r²SCAN+rVV10": {"on_each_member's_sign": {"agree": 2, "disagree": 0}, "on_each_pair's_order": {"agree": 1, "disagree": 0}, "mean_difference": -0.155, "mean_absolute_difference_as_percent_of_the_mean_size": 6.0, "mean_absolute_difference_in_changes_between_members_as_percent_of_their_mean_size": 4.3}}}, {"quantity": "the largest rise on the whole way from the reactants to the products, any desorption included, in eV", "methods_and_checks": [{"for": ["H"], "about": "Plane-wave PAW DFT on slabs in the DFT code, with no zero-point terms. A learned potential proposed the structures, r²SCAN+rVV10 converged them, and any other method is a single point on those. This sort of step missed our check against measurements. Against 6 measured barriers to the desorption of H₂ from Si, Ge and diamond, and of HCl and HBr from Ge, with zero-point terms added and the lowest of our mechanisms for each, r²SCAN+rVV10 was off by 0.33 eV on average (15% of their mean size), and too high in 4. On the same structures the error was 0.34 eV (15%) in HSE06-D3(BJ), 0.43 eV (19%) in rev-vdW-DF2, 0.49 eV (21%) in RPBE. Of 8 differences over 0.3 eV between those cases, r²SCAN+rVV10 had the right sign in 8, and was off by 0.63 eV (39%) on average. Most of the references rest on desorption peaks with an assumed prefactor, and are uncertain by about 15%. The largest misses, on diamond, are each for one mechanism. RPBE has no dispersion term, so can put a state that dispersion binds, as it does a large adsorbed molecule, far too high. The methods' agreement is therefore also counted without it. A value “on a cluster” is a hybrid's on the slab, corrected to the named method on a cluster that is cut from it, and so isn't independent of that hybrid's."}, {"for": ["none"], "about": "Plane-wave PAW DFT on slabs in the DFT code, with no zero-point terms. A learned potential proposed the structures, r²SCAN+rVV10 converged them, and any other method is a single point on those. This sort of step missed our check against measurements. Against 6 measured barriers to the desorption of H₂ from Si, Ge and diamond, and of HCl and HBr from Ge, with zero-point terms added and the lowest of our mechanisms for each, r²SCAN+rVV10 was off by 0.33 eV on average (15% of their mean size), and too high in 4. On the same structures the error was 0.34 eV (15%) in HSE06-D3(BJ), 0.43 eV (19%) in rev-vdW-DF2, 0.49 eV (21%) in RPBE. Of 8 differences over 0.3 eV between those cases, r²SCAN+rVV10 had the right sign in 8, and was off by 0.63 eV (39%) on average. Most of the references rest on desorption peaks with an assumed prefactor, and are uncertain by about 15%. The largest misses, on diamond, are each for one mechanism. RPBE has no dispersion term, so can put a state that dispersion binds, as it does a large adsorbed molecule, far too high. The methods' agreement is therefore also counted without it."}], "members": [{"member": "H", "r²SCAN+rVV10": 2.68, "CCSD(T) on a cluster": 2.94, "HSE06-D3(BJ)": 2.65, "rev-vdW-DF2": 2.52, "RPBE": 2.53, "ωB97M-V": 2.92}, {"member": "none", "r²SCAN+rVV10": 2.45, "HSE06-D3(BJ)": 2.41, "rev-vdW-DF2": 2.29, "RPBE": 2.29}], "agreement": {"margin": 0.03, "all methods but CCSD(T) on a cluster and RPBE": {"on_each_member's_sign": {"agree": 2, "disagree": 0}, "on_each_pair's_order": {"agree": 1, "disagree": 0}}, "all methods": {"on_each_member's_sign": {"agree": 2, "disagree": 0}, "on_each_pair's_order": {"agree": 1, "disagree": 0}}, "HSE06-D3(BJ) against r²SCAN+rVV10": {"on_each_member's_sign": {"agree": 2, "disagree": 0}, "on_each_pair's_order": {"agree": 1, "disagree": 0}, "mean_difference": -0.035, "mean_absolute_difference_as_percent_of_the_mean_size": 1.4, "mean_absolute_difference_in_changes_between_members_as_percent_of_their_mean_size": 4.3}, "rev-vdW-DF2 against r²SCAN+rVV10": {"on_each_member's_sign": {"agree": 2, "disagree": 0}, "on_each_pair's_order": {"agree": 1, "disagree": 0}, "mean_difference": -0.16, "mean_absolute_difference_as_percent_of_the_mean_size": 6.2, "mean_absolute_difference_in_changes_between_members_as_percent_of_their_mean_size": 0.0}, "RPBE against r²SCAN+rVV10": {"on_each_member's_sign": {"agree": 2, "disagree": 0}, "on_each_pair's_order": {"agree": 1, "disagree": 0}, "mean_difference": -0.155, "mean_absolute_difference_as_percent_of_the_mean_size": 6.0, "mean_absolute_difference_in_changes_between_members_as_percent_of_their_mean_size": 4.3}}}, {"quantity": "the reaction energy, in eV", "methods_and_checks": [{"for": ["H"], "about": "Plane-wave PAW DFT on slabs in the DFT code, with no zero-point terms. A learned potential proposed the structures, r²SCAN+rVV10 converged them, and any other method is a single point on those. This sort of step missed our check against measurements. Against 6 measured barriers to the desorption of H₂ from Si, Ge and diamond, and of HCl and HBr from Ge, with zero-point terms added and the lowest of our mechanisms for each, r²SCAN+rVV10 was off by 0.33 eV on average (15% of their mean size), and too high in 4. On the same structures the error was 0.34 eV (15%) in HSE06-D3(BJ), 0.43 eV (19%) in rev-vdW-DF2, 0.49 eV (21%) in RPBE. Of 8 differences over 0.3 eV between those cases, r²SCAN+rVV10 had the right sign in 8, and was off by 0.63 eV (39%) on average. Most of the references rest on desorption peaks with an assumed prefactor, and are uncertain by about 15%. The largest misses, on diamond, are each for one mechanism. RPBE has no dispersion term, so can put a state that dispersion binds, as it does a large adsorbed molecule, far too high. The methods' agreement is therefore also counted without it. A value “on a cluster” is a hybrid's on the slab, corrected to the named method on a cluster that is cut from it, and so isn't independent of that hybrid's."}, {"for": ["none"], "about": "Plane-wave PAW DFT on slabs in the DFT code, with no zero-point terms. A learned potential proposed the structures, r²SCAN+rVV10 converged them, and any other method is a single point on those. This sort of step missed our check against measurements. Against 6 measured barriers to the desorption of H₂ from Si, Ge and diamond, and of HCl and HBr from Ge, with zero-point terms added and the lowest of our mechanisms for each, r²SCAN+rVV10 was off by 0.33 eV on average (15% of their mean size), and too high in 4. On the same structures the error was 0.34 eV (15%) in HSE06-D3(BJ), 0.43 eV (19%) in rev-vdW-DF2, 0.49 eV (21%) in RPBE. Of 8 differences over 0.3 eV between those cases, r²SCAN+rVV10 had the right sign in 8, and was off by 0.63 eV (39%) on average. Most of the references rest on desorption peaks with an assumed prefactor, and are uncertain by about 15%. The largest misses, on diamond, are each for one mechanism. RPBE has no dispersion term, so can put a state that dispersion binds, as it does a large adsorbed molecule, far too high. The methods' agreement is therefore also counted without it."}], "members": [{"member": "H", "r²SCAN+rVV10": 2.2, "CCSD(T) on a cluster": 2.27, "HSE06-D3(BJ)": 2.19, "rev-vdW-DF2": 1.94, "RPBE": 1.79, "ωB97M-V": 2.34}, {"member": "none", "r²SCAN+rVV10": 2.02, "HSE06-D3(BJ)": 1.98, "rev-vdW-DF2": 1.75, "RPBE": 1.59}], "agreement": {"margin": 0.03, "all methods but CCSD(T) on a cluster and RPBE": {"on_each_member's_sign": {"agree": 2, "disagree": 0}, "on_each_pair's_order": {"agree": 1, "disagree": 0}}, "all methods": {"on_each_member's_sign": {"agree": 2, "disagree": 0}, "on_each_pair's_order": {"agree": 1, "disagree": 0}}, "HSE06-D3(BJ) against r²SCAN+rVV10": {"on_each_member's_sign": {"agree": 2, "disagree": 0}, "on_each_pair's_order": {"agree": 1, "disagree": 0}, "mean_difference": -0.025, "mean_absolute_difference_as_percent_of_the_mean_size": 1.2, "mean_absolute_difference_in_changes_between_members_as_percent_of_their_mean_size": 16.7}, "rev-vdW-DF2 against r²SCAN+rVV10": {"on_each_member's_sign": {"agree": 2, "disagree": 0}, "on_each_pair's_order": {"agree": 1, "disagree": 0}, "mean_difference": -0.265, "mean_absolute_difference_as_percent_of_the_mean_size": 12.6, "mean_absolute_difference_in_changes_between_members_as_percent_of_their_mean_size": 5.6}, "RPBE against r²SCAN+rVV10": {"on_each_member's_sign": {"agree": 2, "disagree": 0}, "on_each_pair's_order": {"agree": 1, "disagree": 0}, "mean_difference": -0.42, "mean_absolute_difference_as_percent_of_the_mean_size": 19.9, "mean_absolute_difference_in_changes_between_members_as_percent_of_their_mean_size": 11.1}}}]}